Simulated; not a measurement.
{"what": "The least recoil energy that knocks Hf off a surface, as in sputtering and in the ion step of plasma atomic layer etching", "surface": "amorphous HfO₂ with 6.7 OH per nm², then modified (OH replaced by Cl: 6 in the cell, or 5.0 per nm²)", "kick": "It's given to the Hf atom, along the outward normal.", "series": "Other records change the material, its ending, the modifier, its coverage, the kicked atoms or the angle.", "method": "Born–Oppenheimer molecular dynamics in plane-wave PAW DFT, with r²SCAN in VASP, a cutoff of 400 eV and no dipole correction. It has Γ alone, Gaussian smearing of 0.08 eV, whose free energy it follows, and the PAW files Cl, H, Hf_pv and O.", "search": "The kicked atoms are given one common velocity, and the rest start still, at 0 K. Velocity Verlet moves them on VASP's forces, with no thermostat and a time step that keeps each move under about 0.1 Å. As bonds stretch, the electrons are solved again from spin-polarised starts, and a lower state is taken. A trial near the threshold then goes back to about where that state became the lower. The energy that it still gains is added to the outward motion of the kicked atoms and their ligands. A trial ends once the leading atom has turned back, or has come clear, with whatever it carries, by 2.5 Å more than the covalent radii's sum and at least 4 Å, or by 0.8 Å less once it's over the whole slab and pulled by under 0.2 eV/Å. One that does neither in 1.6 ps or 700 steps, or that nears the slab's next image, counts as not leaving. One that is clear counts as leaving if it has energy to spare. That is its kinetic energy along the normal, less the binding that remains and the numerical drift of the total energy, of which a hot molecule, or one with atoms that weren't kicked, is charged only its rise's share. The binding comes from the slab and the fragment calculated apart, each neutral and as it stands. Kicks are tried until one that takes it off and one that doesn't lie within 6%. That assumes that a stronger kick never does less, which can fail where the atom runs into others or can take them with it.", "limits": "This is one site and one direction, and counts only the first flight. What leaves is taken to be neutral, and the electrons stay in their lowest state that was found. Their total spin is free to change, which a real flight may be too quick for, and would then cost more. There are no vibrations, which would spread the threshold, and no spin–orbit coupling, which would lower it for a heavy open-shell atom. It isn't the ion energy at which sputtering begins, since an ion passes on only part of its energy, and that has to be turned outwards.", "check_against_measurements": "Three thresholds in r²SCAN were checked against electron-beam damage. A threshold's largest part is the energy to free an atom, which was checked by 24 elements' cohesive energies, without zero-point or spin–orbit terms. In r²SCAN those are a mean of 0.36 eV (6%) off, and the differences between elements 0.51 eV (25%), of which 94% have the right sign. The three thresholds meet the marks that were set beforehand, and those differences miss theirs, of 20%. Neither check has a surface of this sort, so it's unchecked.", "slab": "Hf₂₈Cl₆H₈O₅₇, over 119 Å². The slab was cut from a glass that the learned potential PET-MAD-S 1.6 quenched from the melt, and that r²SCAN+rVV10 relaxed to zero stress. Its lower part is held, and carries three split water molecules. That potential placed the water, and annealed the slab, and r²SCAN+rVV10 then chose among several forms. Of the surface before its modification: This is one patch of 1.2 nm² of one glass, whose sites differ from each other and from other patches'. The modified layer is the lowest, in r²SCAN+rVV10 in our DFT code, of those that learned potentials proposed after 7,172 trial structures. A plasma leaves a layer that is less ordered, and often thicker. Its lattice is r²SCAN+rVV10's, from our DFT code. Its free atoms were relaxed in r²SCAN in VASP, to a largest force of 0.04 eV/Å.", "threshold_in_r²SCAN": {"no_threshold": "The search was stopped unfinished, for want of computing time. A kick of 20.7 eV took the Hf off, as HfCl₃(OH). One of 19.29 eV didn't."}, "the_kicked_atoms": {"about": "In r²SCAN, before the kick. Bonds are judged by distance, up to 1.25 times the covalent radii's sum, but none is counted between a compound's cations, and only one for an H on a non-metal. Bader's charges scatter by about 0.1 e between like atoms.", "kicked_mass_Da": 178.5, "depth_of_the_Hf_under_the_highest_atom_Å": 3.54, "bonds_to_the_rest_Å": {"Hf–O": [1.98, 1.98, 2.04, 2.15], "Hf–Cl": [2.7, 2.71, 2.85]}, "in_the_way": "Going straight, a kicked Hf would pass 2.41 Å from Cl 92. They're 2.85 Å apart at rest, and their covalent radii sum to 2.77. That atom is carried off too.", "Bader_charges_e": {"the_kicked_Hf": 2.57, "mean_of_the_atoms_that_hold_it": {"Cl": -0.68, "O": -1.29}}, "the_slab's_gap_on_these_k_points_eV": 4.4}, "frozen_removal_energy": {"about": "The energy to take the kicked atoms far away with every atom frozen, theirs and the slab's, as single points on the r²SCAN structure. The slab and the free atoms are each neutral, and each the lowest that a few starting spins led to. The other methods start from r²SCAN's electronic states, and only rVV10 has long-range dispersion. Nothing relaxes, so it's more than a desorption energy.", "eV": {"r²SCAN": 23.55, "r²SCAN+rVV10": 23.87, "PBEsol": 23.49, "RPBE": 21.07, "HSE06": 23.84}, "the_methods": "agree that it costs energy", "spread_eV": 2.8, "spread_%_of_r²SCAN's": 11.9, "moments_in_r²SCAN_μB": {"free Hf": 2, "the slab that is left": 4.0}}, "trials_in_r²SCAN": [{"kick_eV": 16.76, "outcome": "the Hf turned back", "after_fs": 427, "steps_calculated": 454, "highest_rise_Å": 5.21, "drift_of_the_total_energy_%_of_the_kick": 8.0}, {"kick_eV": 19.29, "outcome": "the Hf turned back", "after_fs": 471, "steps_calculated": 470, "highest_rise_Å": 5.57, "drift_of_the_total_energy_%_of_the_kick": 9.1}, {"kick_eV": 20.7, "outcome": "HfCl₃(OH) leaves", "after_fs": 366, "steps_calculated": 445, "highest_rise_Å": 6.95, "binding_that_remains_eV": 0.02, "spare_eV": 2.41, "drift_of_the_total_energy_%_of_the_kick": 7.1}, {"kick_eV": 22.21, "outcome": "HfCl₃(OH) leaves", "after_fs": 356, "steps_calculated": 369, "highest_rise_Å": 7.46, "kinetic_energy_along_the_normal_eV": 3.73, "binding_that_remains_eV": 0.03, "spare_eV": 3.38, "drift_of_the_total_energy_%_of_the_kick": 6.3}, {"kick_eV": 25.07, "outcome": "HfCl₃(OH) leaves", "after_fs": 288, "steps_calculated": 341, "highest_rise_Å": 6.4, "kinetic_energy_along_the_normal_eV": 4.54, "binding_that_remains_eV": 0.1, "spare_eV": 4.22, "gained_by_changes_of_spin_state_eV": 0.02, "drift_of_the_total_energy_%_of_the_kick": 4.1}, {"kick_eV": 33.27, "outcome": "HfCl₂O leaves", "after_fs": 172, "steps_calculated": 179, "highest_rise_Å": 6.08, "kinetic_energy_along_the_normal_eV": 9.86, "binding_that_remains_eV": 0.23, "spare_eV": 9.47, "gained_by_changes_of_spin_state_eV": 0.05, "drift_of_the_total_energy_%_of_the_kick": 1.3}], "the_slowest_flight_that_left": {"about": "In r²SCAN, after the kick of 20.7 eV. The rise, the kinetic energy and the pull are along the normal, for the centre of mass of the kicked atoms with any ligands that hung on them, less any that have broken away. Their moment is that within the PAW spheres, which hold only part of it.", "columns": ["fs", "rise_Å", "kinetic_energy_eV", "the_cell's_potential_energy_eV", "pull_back_eV_per_Å", "moment_μB"], "rows": [[11.8, 0.55, 18.23, 2.3, 7.44, 0.0], [23.8, 1.05, 14.2, 5.58, 7.83, 0.0], [37.3, 1.54, 10.89, 8.19, 5.35, 0.0], [52.3, 2.03, 8.92, 9.25, 2.96, 0.0], [68.56, 2.52, 8.03, 9.59, -0.47, 0.0], [86.12, 3.02, 6.4, 11.18, 7.33, 0.0], [108.84, 3.5, 2.35, 12.56, 7.78, 0.0], [147.36, 4.0, 0.9, 12.06, 5.46, 0.0], [220.76, 4.5, 0.44, 10.7, -1.13, 0.0], [264.36, 5.0, 1.88, 14.04, -1.27, 0.0], [293.53, 5.5, 4.49, 12.2, -5.52, 0.0], [315.85, 6.0, 4.23, 10.79, 3.45, 0.0], [341.15, 6.5, 3.65, 11.2, -2.73, 0.0]], "hardest_pull_eV_per_Å": 8.81, "at_a_rise_of_Å": 3.28, "as_HfCl₃(OH)_comes_clear": {"angle_from_the_normal_deg": 17, "kinetic_energy_of_its_sideways_motion_eV": 0.26, "kinetic_energy_of_its_rotation_and_vibration_eV": 3.05, "kinetic_energy_of_the_slab_eV": 3.37, "largest_move_of_an_atom_of_the_slab_Å": 3.38}}, "tests_of_the_method": {"The frozen removal energy in r²SCAN on a shifted 2×2 mesh": {"eV": 23.57, "difference_eV": 0.02, "difference_%": 0.1}}, "structure": {"about": "In Å, with atoms counted from 0.", "cell": [[11.045, 0.0, 0.0], [-0.301, 10.819, 0.0], [0.0, 0.0, 27.5]], "symbols": ["O", "O", "O", "Hf", "Hf", "O", "O", "O", "Hf", "O", "Hf", "Hf", "O", "O", "O", "O", "O", "Hf", "O", "Hf", "Hf", "O", "O", "O", "O", "O", "O", "Hf", "O", "O", "Hf", "O", "Hf", "Hf", "O", "Hf", "O", "O", "O", "Hf", "O", "H", "H", "O", "H", "H", "O", "H", "H", "O", "Hf", "O", "O", "O", "O", "O", "Hf", "Hf", "O", "O", "Hf", "O", "O", "Hf", "O", "O", "O", "O", "Hf", "O", "Hf", "O", "Hf", "O", "O", "O", "O", "Hf", "Hf", "Hf", "Hf", "O", "O", "O", "Hf", "O", "O", "Hf", "O", "Cl", "Cl", "O", "Cl", "Cl", "Cl", "O", "H", "Cl", "H"], "positions": [[4.261, 1.958, 4.916], [9.528, 8.735, 4.066], [10.165, 4.413, 4.75], [1.026, 4.792, 4.981], [-0.088, 9.996, 4.558], [4.146, 7.474, 2.655], [6.901, 8.256, 4.61], [1.971, 3.436, 3.627], [3.057, 7.979, 4.209], [5.046, 4.194, 6.951], [2.333, 1.742, 4.914], [5.618, 2.347, 6.356], [9.872, 0.572, 5.287], [7.57, 2.533, 5.751], [1.544, 9.102, 3.87], [0.983, 5.385, 6.872], [2.018, 6.307, 4.3], [8.725, 8.243, 5.782], [9.403, 6.454, 6.39], [8.717, 4.309, 6.109], [5.617, 9.168, 6.042], [10.53, 9.066, 6.431], [4.279, 2.08, 8.061], [5.564, 0.263, 6.567], [1.72, 0.124, 5.932], [3.958, 7.954, 6.117], [6.887, 7.56, 6.973], [8.797, 1.012, 6.78], [7.66, 9.826, 6.836], [9.74, 2.813, 7.216], [-0.152, 6.857, 7.828], [7.726, 4.499, 7.956], [0.732, 10.249, 7.7], [0.517, 3.438, 7.92], [1.548, 3.061, 6.13], [6.206, 5.764, 7.69], [1.466, 8.172, 7.661], [6.846, 1.814, 8.203], [5.192, 9.052, 8.168], [3.387, 7.977, 8.179], [6.962, 5.309, 5.578], [6.879, 6.044, 4.958], [6.892, 8.544, 3.691], [1.034, 0.885, 3.479], [0.503, 1.544, 3.021], [2.618, 3.776, 3.006], [4.565, 9.685, 4.312], [4.377, 10.627, 4.22], [3.936, 6.808, 2.0], [4.161, 6.147, 8.35], [4.05, 3.949, 8.801], [9.374, 8.085, 8.776], [10.029, 0.167, 8.195], [10.317, 5.06, 8.63], [5.787, 4.366, 9.59], [2.788, 10.185, 8.566], [5.259, 0.34, 8.672], [7.332, 8.717, 8.775], [1.01, 1.507, 8.349], [3.809, 2.838, 10.679], [7.42, 3.191, 9.57], [-0.046, 3.134, 10.197], [0.401, 6.887, 9.972], [4.607, 5.173, 13.119], [6.73, 6.868, 9.405], [0.434, 9.86, 9.725], [4.387, 0.231, 10.538], [6.708, 10.445, 9.621], [10.752, 1.051, 9.944], [8.305, 4.705, 10.757], [10.298, 5.124, 10.61], [8.834, 1.76, 10.079], [2.273, 10.136, 10.624], [2.069, 4.092, 9.201], [6.437, 1.893, 10.933], [7.912, 8.572, 10.876], [2.927, 8.131, 10.264], [10.028, 8.546, 10.689], [7.48, 6.549, 11.215], [7.943, 0.398, 11.288], [4.757, 1.657, 11.946], [1.552, 1.21, 11.011], [9.549, 10.482, 11.243], [0.883, 4.987, 11.776], [1.87, 3.255, 11.083], [9.493, 6.773, 11.628], [3.439, 5.378, 11.466], [2.0, 6.728, 11.406], [6.12, 6.208, 12.55], [8.719, 2.029, 13.079], [3.171, -0.208, 13.094], [5.596, 3.363, 12.958], [2.787, 3.044, 13.475], [4.834, 5.226, 15.482], [2.81, 7.084, 13.714], [11.89, 8.591, 11.948], [11.905, 8.873, 12.875], [6.326, -0.254, 13.065], [6.568, 3.294, 13.05]], "held_atoms": [0, 1, 2, 3, 4, 5, 6, 7, 8, 9, 10, 11, 12, 13, 14, 15, 16, 17, 18, 19, 20, 21, 22, 23, 24, 25, 26, 27, 28, 29, 30, 31, 32, 33, 34, 35, 36, 37, 38, 39, 40, 41, 42, 43, 44, 45, 46, 47, 48], "kicked_atoms": [80], "direction_of_the_kick": [0, 0, 1], "moves_of_over_0.2_Å_by_the_end_of_the_trial_at_20.7_eV": {"Hf 50": [0.17, -0.02, 0.12], "O 59": [0.02, 0.53, 0.33], "Hf 60": [0.09, -0.17, 0.11], "Hf 63": [0.26, 0.22, -0.27], "O 66": [0.18, -0.15, 0.01], "O 67": [0.09, -0.01, -0.21], "Hf 70": [0.22, -0.04, 0.05], "O 71": [0.12, -0.03, 0.4], "Hf 72": [0.16, 0.12, -0.05], "O 73": [0.06, -0.26, -0.06], "Hf 78": [0.22, 0.07, -0.11], "Hf 79": [-0.28, -0.19, -0.05], "Hf 80": [-0.75, 0.71, 6.95], "O 81": [0.17, -0.07, 0.16], "O 82": [0.08, 0.01, 0.22], "O 83": [0.42, -0.06, -0.03], "Hf 84": [0.15, -0.12, -0.11], "O 86": [0.43, 0.66, -0.13], "O 88": [0.36, 0.19, 0.12], "Cl 89": [-2.38, -2.41, 0.03], "Cl 90": [1.01, 0.18, 6.37], "O 91": [-0.62, -1.58, 4.18], "Cl 92": [-0.93, -0.13, 4.14], "Cl 93": [-0.02, -1.54, -1.14], "Cl 94": [0.22, -0.33, 0.25], "H 96": [-0.16, -0.26, 0.15], "Cl 97": [-0.31, 3.67, 5.69], "H 98": [-1.12, -2.03, 3.64]}}, "run_times": ["r²SCAN relaxation in VASP (99 atoms): 636 s on 16 vCPUs (Intel Xeon).", "single point in VASP (r²SCAN), 8 runs (93 to 99 atoms): 111 to 1,742 s each on 16 vCPUs (AMD EPYC, Intel Xeon).", "single points of a free atom or molecule in VASP, in several spin states (r²SCAN), 5 runs (1 to 6 atoms): 103 to 712 s each on 16 vCPUs (AMD EPYC, Intel Xeon).", "a leg of a r²SCAN trajectory in VASP, 46 runs (99 atoms): 217 to 8,158 s each on 16 vCPUs (AMD EPYC, Intel Xeon).", "single points in VASP (r²SCAN, r²SCAN+rVV10, PBEsol, RPBE), 2 runs (98 to 99 atoms): 405 to 765 s each on 16 vCPUs (AMD EPYC).", "single points of a free atom or molecule in VASP, in several spin states (r²SCAN, r²SCAN+rVV10, PBEsol, RPBE) (1 atoms): 642 s on 16 vCPUs (AMD EPYC).", "r²SCAN single point in VASP, with Bader's charges by critic2 (99 atoms): 228 s on 16 vCPUs (AMD EPYC).", "single points in VASP (r²SCAN, HSE06), 2 runs (98 to 99 atoms): 731 to 3,696 s each on 16 vCPUs (AMD EPYC, Intel Xeon).", "single points of a free atom or molecule in VASP, in several spin states (r²SCAN, HSE06) (1 atoms): 798 s on 16 vCPUs (Intel Xeon)."]}